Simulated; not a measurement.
{"formula": "Ag2Au4Sn3", "space_group": "C2/m", "property": "Bader charges", "method": {"name": "r²SCAN, with Bader's analysis of the density", "program": "our DFT code", "known_error": "In our tests on over 100 crystals, our DFT code's and VASP's mean charges of an element differed by 0.01 e in the median, and by about 0.3 e at most, in perchlorates, where our DFT code's match a calculation with all the electrons."}, "notes": ["Sites are numbered by element in the order of the structure's list, and are given only where an element's atoms differ by 0.05 e or more.", "A Bader charge is not an oxidation state: in a salt it's usually smaller, and in an alloy it also counts how the atoms share the space.", "Our own script averages the atoms' charges, and gives any maximum of the density on a bond between two like atoms of a non-metal or metalloid to those atoms.", "Electrons between the atoms, as in an electride, count as an atom's unless the density has a maximum there.", "The values leave out spin–orbit coupling."], "caution": "The crystal's structure or ground state is in some doubt; see the notes after the results.", "values": {"mean_charges_e": {"Ag": 0.16, "Au": -0.58, "Sn": 0.67}, "charges_of_unlike_sites_e": {"Au1": -0.64, "Au2": -0.53, "Sn1": 0.75, "Sn2": 0.63}, "mean_basin_volumes_Å3": {"Ag": 17.7, "Au": 23.9, "Sn": 23.2}}, "structure": {"cell": {"a": 7.927, "b": 4.585, "c": 11.345, "beta": 103.52}, "sites": [["Ag", "4i", 0.2663, 0, 0.8023], ["Au", "4i", 0.1006, 0, 0.2969], ["Au", "4i", 0.3657, 0, 0.0954], ["Sn", "2a", 0, 0, 0], ["Sn", "4i", 0.4561, 0, 0.3625]], "relaxed_in": "r²SCAN", "starting_structure": "a calculated one from the Alexandria database"}, "ground_state": {"method": "r²SCAN", "program": "our DFT code", "energy_above_hull_meV_per_atom": 88, "magnetic_order": "none"}, "notes_on_the_results": {"notes": ["The remaining notes are on the crystal's structure and ground state.", "The crystal's relaxation moved far from the starting structure.", "The crystal's structure is within 0.1 Å of space group R-3m."]}, "run_times": {"this_property": ["Our DFT code, r²SCAN single point with Bader charges (9 atoms, 484 k-points): 12 s on 16 vCPUs (Intel Xeon)."]}}